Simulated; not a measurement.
{"formula": "Ni3Tl2S2", "space_group": "R-3m", "property": "plasma frequency and Fermi velocity", "method": {"name": "r²SCAN", "program": "The DFT code and BoltzTraP2 26.3.1", "known_error": "In our tests on 28 metals, its plasma frequencies missed the measured ones by 13% in the median and were mostly too high, most of all in the magnets Fe and FeSn, at 1.7 and 2.6 times the measured."}, "notes": ["BoltzTraP2 interpolated the bands from 489 irreducible k-points. The sums over the Fermi surface are at 300 K, without spin–orbit coupling. The plasma frequency is Drude's, unscreened. All electrons are taken to have one mean free path λ, which isn't calculated. Correlations that make electrons heavier are left out.", "These are the figures of the magnetic order that is given, and can change much with that order."], "caution": "The crystal's structure or ground state is in some doubt; see the notes after the results.", "values": {"plasma_frequency_eV": 2.8, "rms_fermi_velocity_1e5_m_per_s": 3.13, "resistivity_times_mean_free_path_1e-16_ohm_m2": 21.8, "lowest_plasma_frequency_eV": 2.31, "highest_plasma_frequency_eV": 3.02, "resistivity_times_mean_free_path_along_best_axis_1e-16_ohm_m2": 19.1, "resistivity_times_mean_free_path_along_worst_axis_1e-16_ohm_m2": 30.4, "spin_polarisation_of_current_percent": 13}, "structure": {"cell": {"a": 5.487, "c": 13.879}, "sites": [["Ni", "9d", 0.5, 0, 0.5], ["Tl", "3a", 0, 0, 0], ["Tl", "3b", 0, 0, 0.5], ["S", "6c", 0, 0, 0.2719]], "relaxed_in": "r²SCAN", "starting_structure": "a calculated one from the Materials Project"}, "ground_state": {"method": "r²SCAN", "program": "dft", "energy_above_hull_meV_per_atom": 0, "magnetic_order": "ferromagnetic", "kind_of_order_is_decided_in_this_method": false}, "notes_on_the_results": {"notes": ["The plasma frequency is 3.02 eV in the ab plane and 2.31 along c, with a root mean square of 2.80.", "The resistivity times λ is 19.1 × 10⁻¹⁶ Ω m² in the ab plane and 30.4 along c, with a harmonic mean of 21.8.", "The mean plasma frequency is 2.10 eV for the majority spin and 1.85 eV for the minority spin, which add in squares. In these sums the two spins have 0.26 and 0.27 states per eV and atom, with root-mean-square velocities of 3.36 and 2.90 × 10⁵ m/s. With one relaxation time, the current's spin polarisation is 13%, in favour of the majority spin.", "The remaining notes are on the crystal's structure and ground state.", "The magnetic order is undecided, since the lowest states are too close to rank with confidence. DFT often gives a metal weak moments that the real one lacks, so this one's may not be real."]}, "run_times": {"this_property": ["r²SCAN single point with band energies, 5 runs (7 atoms, 9×9×9 k-mesh, spin-polarised): from 12 s (bands at 85 k-points) to 23 s (bands at 320 k-points) on 16 vCPUs (AMD EPYC), summing to 90 s.", "BoltzTraP2, band interpolation and Boltzmann transport, 3 runs (7 atoms, 11 bands): from 9 s (85 irreducible k-points) to 12 s (489 irreducible k-points) on 4 vCPUs (AMD EPYC), summing to 30 s.", "Together these used 26 vCPU-minutes."]}}